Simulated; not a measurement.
{"formula": "ZrIn3", "space_group": "Pm-3m", "property": "optical response and colour of a metal", "method": {"name": "r²SCAN", "program": "dft", "known_error": "In our tests on 21 metals, its reflectance near 633 nm missed the measured one by 4 percentage points in the median, but by 19 to 28 in copper, TiN and AuAl₂, and in an earlier test by 38 in VN."}, "notes": ["The spectrum is that of independent particles, without local fields or spin–orbit coupling. The free electrons' damping isn't calculated, but taken as 0.1 eV. The transitions between bands are smeared by 0.1 eV, and their lifetimes, which would smooth peaks and dips, are left out.", "A reflectance is a flat surface's at normal incidence, and the colour is that of its mirror reflection in daylight. They and ε are means over polarisations. The film is free-standing and has that mean ε, and the sunlight is AM1.5G. The sphere is far smaller than the wavelength, and a value for a range is a mean over photon energy. The dip is the lowest clear local minimum from 390 to 750 nm, and its place is only rough.", "The lowest plasmon is taken as the first energy at which ε₁ rises through zero with an ε₂ under 2, or under 5 if that zero is sharp. The strongest peak of energy loss can lie far higher. Over 8 eV ε₁ often grazes zero, so the plasmon can be many eV wide, and another zero could have counted. Its energy hasn't been tested against measurement."], "caution": "The crystal's structure or ground state is in some doubt; see the notes after the results.", "values": {"unscreened_plasma_energy_of_free_electrons_eV": 6.53, "lowest_plasmon_eV": 12.82, "interband_onset_eV": null, "reflectance_percent": {"450 nm": 53, "550 nm": 59, "633 nm": 54, "650 nm": 53}, "permittivity_at_633_nm": {"ε1": 0.21, "ε2": 20}, "dip_in_reflectance": {"wavelength_nm": 660, "reflectance_percent": 53}, "interband_ε2": {"0.5 eV": 58, "0.75 eV": 41, "1 eV": 32, "1.25 eV": 19, "1.5 eV": 16, "2 eV": 21, "3 eV": 14, "5 eV": 11}, "colour_CIELAB": {"L*": 81, "a*": -5, "b*": 4, "C*": 6}, "sunlight_absorbed_by_an_opaque_piece_percent": 35, "daylight_through_a_10_nm_film_percent": 21, "absorption_of_a_small_sphere_in_water_um2_per_um3": {"400 to 700 nm": 15, "700 to 1350 nm": 5.6}, "mean_interband_ε2_from_800_to_2500_nm": 31}, "structure": {"cell": {"a": 4.475}, "sites": [["Zr", "1a", 0, 0, 0], ["In", "3c", 0, 0.5, 0.5]], "relaxed_in": "r²SCAN", "starting_structure": "a calculated one from the Alexandria database"}, "ground_state": {"method": "r²SCAN", "program": "dft", "energy_above_hull_meV_per_atom": 56, "magnetic_order": "none"}, "notes_on_the_results": {"notes": ["The mean ε₁ first rises through zero at 1.92 eV, but with an ε₂ of 19 that is too damped to count as a plasmon. The lowest zero that is sharp, or has little loss, is the plasmon at 12.82 eV.", "Up to 8 eV, the mean ε₂ of the transitions between bands has local peaks of 22 at 2.1 eV and 17 at 3.5 eV. It is already over 1 at 0.3 eV, the lowest energy that is looked at, so no onset is given. A clear window, in which it stays under 1 just above the plasmon, is looked for only where the plasmon lies under 5 eV.", "Between 0.5 and 5 eV, a small sphere of it in water absorbs with its most prominent peak at 3.12 eV, where its cross-section for each volume is 24 μm² per μm³ and ε is −1.1 + 13i. By 5 eV that cross-section has risen further, to 42. The sphere's plasmon needs ε₁ near −3.5 and a small ε₂.", "The remaining notes are on the crystal's structure and ground state.", "The crystal lies 56 meV per atom above another structure of this formula, one from the Materials Project in space group I4/mmm."]}, "run_times": {"this_property": ["r²SCAN single point with independent-particle optics (4 atoms, 686 k-points, 57 bands, k·p interpolation between the k-points): 19 s on 4 vCPUs (Intel Xeon)."]}}